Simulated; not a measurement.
{"formula": "PSe", "space_group": "C2/m", "property": "electric field gradients and quadrupole couplings", "method": {"name": "r²SCAN+rVV10", "program": "dft", "known_error": "In our tests on 74 crystals, 83 quadrupole couplings of various elements lay typically 10% from the measured ones, and within 25% four times in five, though small ones can be far off."}, "notes": ["The gradients are for atoms at rest. Vzz is the tensor's principal value of largest size."], "caution": "The crystal's structure or ground state is in some doubt; see the notes after the results.", "values": {"sites": {"P": {"Vzz_1e21_V_per_m2": -9.51, "asymmetry": 0.38, "Vzz_axis": "at 38° to its shortest bond (to P)"}, "Se": {"Vzz_1e21_V_per_m2": -48.0, "asymmetry": 0.33}}}, "structure": {"cell": {"a": 10.978, "b": 3.355, "c": 5.459, "beta": 94.65}, "sites": [["P", "4i", 0.0089, 0, 0.2049], ["Se", "4i", 0.3463, 0, 0.7641]], "relaxed_in": "r²SCAN+rVV10", "starting_structure": "a calculated one from the Alexandria database"}, "ground_state": {"method": "r²SCAN+rVV10", "program": "dft", "energy_above_hull_meV_per_atom": 54, "magnetic_order": "none"}, "notes_on_the_results": {"notes": ["By Löwdin's projections, P's p orbital along the axis of Vzz holds 1.26 electrons, and the two across it 0.90 each on average. These counts move charge from anions to cations, so they compare only between sites with like neighbours, and to about 0.03 electron. In our tests such counts followed large changes of a gradient, but not always those of about 10%.", "The remaining notes are on the crystal's structure and ground state.", "The crystal lies 54 meV per atom above another structure of this formula, one from the Materials Project in space group P2_1/c.", "At its size, the gap in r²SCAN+rVV10 is typically 20 to 40% too narrow, by our tests, and can be under half the real one."]}, "run_times": {"this_property": ["r²SCAN+rVV10 single point with electric field gradients (4 atoms, 432 k-points): 18 s on 4 vCPUs (Intel Xeon).", "r²SCAN+rVV10 single point (4 atoms, 432 k-points): 24 s on 4 vCPUs (Intel Xeon).", "Together these used 2.8 vCPU-minutes."]}}